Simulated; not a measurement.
{"formula": "CdZn4Se5", "space_group": "I-4m2", "property": "elastic stiffness", "method": {"name": "r²SCAN, from the stresses under strains of about 1% with the atoms relaxed, at 0 K", "program": "dft", "known_error": "In our tests of r²SCAN on semiconductors and insulators without moments, the bulk modulus was typically 6% from the measured one (167 crystals), and the shear modulus 4%, mostly too high (57)."}, "notes": ["The constants are the independent ones, in Voigt's notation, with x along a and y in the plane of a and b.", "The first three moduli are a polycrystal's, as Hill's means of Reuss's and Voigt's bounds, and they give the sound speeds and the Debye temperature. The hydrostatic bulk modulus is a single crystal's, in the limit of zero pressure. The minimum conductivity is Cahill's estimate of what vibrations alone would carry in the same solid fully disordered, at high temperature, and isn't the crystal's.", "An elastically stable crystal can still have unstable vibrations.", "The remaining notes are on the crystal's structure and ground state.", "The gap in r²SCAN is typically 20 to 30% too narrow, by our tests."], "caution": "The crystal's structure or ground state is in some doubt; see the notes after the results.", "structure": {"cell": {"a": 4.058, "c": 28.981}, "sites": [["Cd", "2a", 0, 0, 0], ["Zn", "4e", 0, 0, 0.2019], ["Zn", "4e", 0, 0, 0.3944], ["Se", "2c", 0, 0.5, 0.25], ["Se", "4f", 0, 0.5, 0.0578], ["Se", "4f", 0, 0.5, 0.6538]], "relaxed_in": "r²SCAN", "starting_structure": "a calculated one from the Materials Project"}, "values": {"bulk_modulus_GPa": 62.1, "shear_modulus_GPa": 25.8, "young_modulus_GPa": 68.0, "poisson_ratio": 0.32, "elastically_stable": true, "elastic_constants_GPa": {"C11": 104, "C12": 30.1, "C13": 51.6, "C33": 85.7, "C44": 34.5, "C66": 16.0}, "density_g_per_cm3": 5.35, "hydrostatic_bulk_modulus_GPa": 62.1, "bulk_modulus_bounds_GPa": [62.1, 62.1], "shear_modulus_bounds_GPa": [24.0, 27.6], "universal_anisotropy_index": 0.76, "bulk_over_shear_modulus": 2.41, "young_moduli_along_x_y_z_GPa": [72.4, 72.4, 45.8], "linear_compressibilities_along_x_y_z_per_TPa": [5.57, 5.57, 4.96], "longitudinal_sound_speed_km_per_s": 4.25, "transverse_sound_speed_km_per_s": 2.2, "mean_sound_speed_km_per_s": 2.46, "debye_temperature_K": 254, "minimum_lattice_thermal_conductivity_W_per_m_K": 0.58}, "ground_state": {"method": "r²SCAN", "program": "dft", "energy_above_hull_meV_per_atom": 9, "magnetic_order": "none"}, "notes_on_the_results": {"notes": ["The remaining notes are on the crystal's structure and ground state.", "Learned potentials relaxed some other structures of this formula and put them higher, and DFT didn't calculate them, so one may still be lower."]}, "run_times": {"this_property": ["r²SCAN relaxation in a fixed cell for the elastic constants, 2 runs (10 atoms, 81 k-points): 27 s (5 steps) and 29 s (4 steps) on 16 vCPUs (AMD EPYC).", "r²SCAN relaxation in a fixed cell for the elastic constants, 3 runs (10 atoms, 81 k-points): from 17 s (1 step) to 49 s (3 steps) on 4 vCPUs (AMD EPYC), summing to 1.9 min.", "Together these used 23 vCPU-minutes."]}}